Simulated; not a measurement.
{"formula": "Ti2PtAuAl2", "space_group": "P-6m2", "property": "plasma frequency and Fermi velocity", "method": {"name": "r²SCAN", "program": "The DFT code and BoltzTraP2 26.3.1", "known_error": "In our tests on 28 metals, its plasma frequencies missed the measured ones by 13% in the median and were mostly too high, most of all in the magnets Fe and FeSn, at 1.7 and 2.6 times the measured."}, "notes": ["BoltzTraP2 interpolated the bands from 189 irreducible k-points. The sums over the Fermi surface are at 300 K, without spin–orbit coupling. The plasma frequency is Drude's, unscreened. All electrons are taken to have one mean free path λ, which isn't calculated. Correlations that make electrons heavier are left out.", "These are the figures of the magnetic order that is given, and can change much with that order.", "The remaining notes are on the crystal's structure and ground state.", "r²SCAN can give a metal moments that are too large, or that the real one lacks, and can choose the wrong order."], "values": {"plasma_frequency_eV": 3.85, "rms_fermi_velocity_1e5_m_per_s": 4.58, "resistivity_times_mean_free_path_1e-16_ohm_m2": 16.1, "lowest_plasma_frequency_eV": 3.36, "highest_plasma_frequency_eV": 4.68, "resistivity_times_mean_free_path_along_best_axis_1e-16_ohm_m2": 11.3, "resistivity_times_mean_free_path_along_worst_axis_1e-16_ohm_m2": 20.5, "spin_polarisation_of_current_percent": -34}, "structure": {"cell": {"a": 4.394, "c": 5.697}, "sites": [["Ti", "2g", 0, 0, 0.2403], ["Pt", "1c", "1/3", "2/3", 0], ["Au", "1f", "2/3", "1/3", 0.5], ["Al", "1d", "1/3", "2/3", 0.5], ["Al", "1e", "2/3", "1/3", 0]], "relaxed_in": "r²SCAN", "starting_structure": "a calculated one from the Open Quantum Materials Database"}, "ground_state": {"method": "r²SCAN", "program": "dft", "energy_above_hull_meV_per_atom": 0, "magnetic_order": "ferromagnetic"}, "notes_on_the_results": {"notes": ["The plasma frequency is 3.36 eV in the ab plane and 4.68 along c, with a root mean square of 3.85.", "The resistivity times λ is 20.5 × 10⁻¹⁶ Ω m² in the ab plane and 11.3 along c, with a harmonic mean of 16.1.", "The mean plasma frequency is 2.21 eV for the majority spin and 3.15 eV for the minority spin, which add in squares. In these sums the two spins have 0.21 and 0.22 states per eV and atom, with root-mean-square velocities of 3.74 and 5.29 × 10⁵ m/s. With one relaxation time, the current's spin polarisation is 34%, in favour of the minority spin."]}, "run_times": {"this_property": ["r²SCAN single point with band energies, 3 runs (6 atoms, 12×12×12 k-mesh, spin-polarised): from 13 s (bands at 80 k-points) to 25 s (bands at 320 k-points) on 16 vCPUs (AMD EPYC), summing to 52 s.", "BoltzTraP2, band interpolation and Boltzmann transport, 2 runs (6 atoms, 13 bands): 14 s (80 irreducible k-points) and 15 s (189 irreducible k-points) on 4 vCPUs (AMD EPYC).", "Together these used 16 vCPU-minutes."]}}